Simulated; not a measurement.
{"formula": "GeS", "space_group": "P4/nmm", "property": "effective masses", "method": {"name": "r²SCAN+rVV10 without spin–orbit coupling or phonons, as the bare bands' conductivity masses, averaged over each edge's carriers at 300 K", "program": "The DFT code and BoltzTraP2 26.3.1", "known_error": "In our tests against HSE06 with spin–orbit coupling, r²SCAN's mean masses were 8% off for the electrons of 12 semiconductors and 13% off for the holes of nine, which were mostly too light."}, "notes": ["A carrier's mass is the harmonic mean over directions.", "The distance to the next band is the least at one k-point, among the states within 0.1 eV of the edge.", "Coordinates of k are in the reciprocal axes of the conventional cell."], "caution": "The crystal's structure or ground state is in some doubt; see the notes after the results.", "structure": {"origin_choice": 2, "cell": {"a": 3.836, "c": 5.617}, "sites": [["Ge", "2c", 0.25, 0.25, 0.2139], ["S", "2c", 0.25, 0.25, 0.7858]], "relaxed_in": "r²SCAN+rVV10", "starting_structure": "a guess, made by putting other elements into another crystal's structure, and relaxing or resizing it with learned potentials"}, "values": {"electron_mass_mₑ": 0.22, "electron_masses_by_direction_mₑ": {"in the ab plane": 0.16, "along c": 0.7}, "electron_density_of_states_mass_mₑ": 0.92, "effective_density_of_conduction_states_at_300_K_per_cm3": 2.2e+19, "conduction_bottom_at": "near k = (0.42, 0, 0.49)", "distance_to_the_next_conduction_band_eV": 0.14, "hole_mass_mₑ": 0.13, "hole_masses_by_direction_mₑ": {"in the ab plane": 0.094, "along c": 0.88}, "hole_density_of_states_mass_mₑ": 0.48, "effective_density_of_valence_states_at_300_K_per_cm3": 8.4e+18, "valence_top_at": "near k = (0.42, 0, 0.49)", "distance_to_the_next_valence_band_eV": 0.37}, "measured": ["Measured on GeS (orthorhombic layered, Pnma): hole mass 2.44 m_e (along c, 77 K, ARPES).", "Measured on GeS (orthorhombic layered, Pnma): hole mass 1.59 m_e (along b, 77 K, ARPES)."], "ground_state": {"method": "r²SCAN+rVV10", "program": "dft", "energy_above_hull_meV_per_atom": 110, "magnetic_order": "none"}, "notes_on_the_results": {"notes": ["The remaining notes are on the crystal's structure and ground state.", "Another structure of this formula, a measured one (COD 2107064) in space group Pnma, lies 90 meV per atom below the crystal.", "At its size, the gap in r²SCAN+rVV10 is typically 20 to 40% too narrow, by our tests, and can be under half the real one."]}, "run_times": {"this_property": ["r²SCAN+rVV10 single point with band energies, 7 runs (4 atoms, 256 k-points): from 5 s (bands at 2 k-points) to 10 s (bands at 320 k-points) on 4 vCPUs (AMD EPYC), summing to 55 s.", "BoltzTraP2, band interpolation and Boltzmann transport (4 atoms, 6 bands, 790 irreducible k-points): 51 s on 4 vCPUs (AMD EPYC).", "Together these used 7.1 vCPU-minutes."]}}